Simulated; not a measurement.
{"formula": "VCoRh2", "space_group": "P4/mmm", "property": "optical response and colour of a metal", "method": {"name": "r²SCAN", "program": "dft", "known_error": "In our tests on 21 metals, its reflectance near 633 nm missed the measured one by 4 percentage points in the median, but by 19 to 28 in copper, TiN and AuAl₂, and in an earlier test by 38 in VN."}, "notes": ["The spectrum is that of independent particles, without local fields or spin–orbit coupling. The free electrons' damping isn't calculated, but taken as 0.1 eV. The transitions between bands are smeared by 0.1 eV, and their lifetimes, which would smooth peaks and dips, are left out.", "A reflectance is a flat surface's at normal incidence, and the colour is that of its mirror reflection in daylight. They and ε are means over polarisations. The film is free-standing and has that mean ε, and the sunlight is AM1.5G. The sphere is far smaller than the wavelength, and a value for a range is a mean over photon energy.", "These are the figures of the magnetic order that is given, and can change much with that order. The plasma energy and colour can be far off if the moments are false.", "The lowest plasmon is taken as the first energy at which ε₁ rises through zero with an ε₂ under 2, or under 5 if that zero is sharp. The strongest peak of energy loss can lie far higher. Over 8 eV ε₁ often grazes zero, so the plasmon can be many eV wide, and another zero could have counted. Its energy hasn't been tested against measurement.", "The remaining notes are on the crystal's structure and ground state.", "r²SCAN puts the magnetic metals Cr, Fe and Co too low in energy beside many of their compounds, so one that has been made can seem unstable, most of all where that element is among its competing phases.", "r²SCAN can give a metal moments that are too large, or that the real one lacks, and can choose the wrong order."], "structure": {"cell": {"a": 3.803, "c": 3.577}, "sites": [["V", "1a", 0, 0, 0], ["Co", "1c", 0.5, 0.5, 0], ["Rh", "2e", 0, 0.5, 0.5]], "relaxed_in": "r²SCAN", "starting_structure": "a calculated one from the Alexandria database"}, "values": {"unscreened_plasma_energy_of_free_electrons_eV": 4.97, "least_unscreened_plasma_energy_over_polarisations_eV": 4.46, "polarisation_of_plasmon_and_onset": "across c", "lowest_plasmon_eV": 9.77, "interband_onset_eV": null, "reflectance_percent": {"450 nm": 70, "550 nm": 69, "633 nm": 69, "650 nm": 68}, "permittivity_at_633_nm": {"ε1": -4.8, "ε2": 50}, "interband_ε2": {"0.5 eV": 52, "0.75 eV": 54, "1 eV": 46, "1.25 eV": 51, "1.5 eV": 57, "2 eV": 48, "3 eV": 25, "5 eV": 7.2}, "plasmonic_quality_−ε1/ε2_at_633_nm": 0.1, "colour_CIELAB": {"L*": 86, "a*": 0, "b*": -1, "C*": 1}, "sunlight_absorbed_by_an_opaque_piece_percent": 32, "daylight_through_a_10_nm_film_percent": 8, "width_of_hyperbolic_range_eV": 0.0, "absorption_of_a_small_sphere_in_water_um2_per_um3": {"400 to 700 nm": 7.2, "700 to 1350 nm": 2.5}, "mean_interband_ε2_from_800_to_2500_nm": 51}, "ground_state": {"method": "r²SCAN", "program": "dft", "energy_above_hull_meV_per_atom": 27, "magnetic_order": "ferrimagnetic"}, "notes_on_the_results": {"notes": ["The free electrons' plasma energy is 4.97 eV (5.2 across c and 4.5 along c). The plasmon is given for light polarised across c, where the crystal conducts best. That polarisation's ε₁ first rises through zero at 0.97 eV, but with an ε₂ of 52 that is too damped to count as a plasmon. The lowest zero that is sharp, or has little loss, is the plasmon at 9.77 eV.", "Up to 8 eV, the mean ε₂ of the transitions between bands has a local peak of 57 at 1.5 eV. For light polarised across c, the ε₂ of the transitions between bands is already over 1 at 0.3 eV, the lowest energy that is looked at, so no onset is given. A clear window, in which it stays under 1 just above the plasmon, is looked for only where the plasmon lies under 5 eV.", "At 633 nm, depending on the polarisation, it reflects 67% across c and 71% along c, a contrast of 3 points by the unrounded values.", "The absorption of a small sphere of it in water has no strong, clear peak between 0.5 and 5 eV, but rises to 62 μm² per μm³ by 5 eV. The sphere's plasmon needs ε₁ near −3.5 and a small ε₂.", "From 0.60 eV to 0.97 eV, ε₁ is negative for one polarisation and positive for another. But to count as hyperbolic it has to be larger in size than ε₂ in both, and no such range is 0.05 eV wide. Within that stretch it comes nearest at 0.66 eV, where ε is −8.8 + 66i across c and 6.6 + 49i along c."]}, "run_times": {"this_property": ["r²SCAN single point with independent-particle optics (4 atoms, 4,312 k-points, 2,156-point k-mesh for the optics, 71 bands, k·p interpolation between the k-points, spin-polarised): 2.2 min on 4 vCPUs (AMD EPYC)."]}}